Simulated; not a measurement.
{"step": "CHOH* → CH* + OH*", "face": "ε-TaN(10-11)", "about": "Part of a network of reactions for the thermal atomic layer deposition of TaN on itself. The slab was cut from the crystal at rev-vdW-DF2's lattice (a = 5.210, c = 2.913 Å), and is 9.2 Å thick, with its lowest 58% of atoms held and N outermost. In rev-vdW-DF2 it had the lowest surface energy of 12 endings with the film's own formula, of 4 low-index faces that aren't polar, each in its smallest cell. In rev-vdW-DF2's tests of this slab with Cl, CO and an adatom, a finer k-mesh than the energies' moved an energy of adsorption by up to 0.02 eV (0.7%), a wider cell (where the site was the same) by 0.006 eV (0.3%), and more held layers by 0.03 eV (1.1%), where the percentages are of those energies' mean size. Vibrations are taken on a rigid slab, so by the reduced mass the stretch of a bond to one of its N, other than H's, can be a quarter or more too low. The film is taken to be this form of the crystal, though it may grow in another, or be amorphous.", "method": "Plane-wave PAW DFT in our DFT code. rev-vdW-DF2 made the structures and vibrations, from starts that learned potentials proposed, and r²SCAN+rVV10, optB88-vdW and RPBE are single points on those structures. optB88-vdW is close kin to rev-vdW-DF2, so their agreement shows little, and RPBE has no dispersion, so it binds large fragments too weakly. A star marks what is adsorbed. Each fragment is alone in its cell on a clean face, where a film that grows is crowded and rough. Energies are electronic, with no zero-point energy unless they say so. The slab is Ta48N48, with its lowest 56 atoms held, in a cell of 1.12 nm² by 25 Å, with a dipole correction. Its k-mesh is 2×2 shifted for structures and 3×3 shifted for energies, which are extrapolated from a Gaussian smearing of 0.2 eV. Each energy had a search for lower electronic states. rev-vdW-DF2's also tested for a magnet, and the other methods have spin only where it found one. Wavenumbers are with the slab held still, so by the reduced mass the stretch of a bond to one of its atoms is too low, by up to about half where that atom is much the lighter. Reactants and products are each at their lowest found, and apart, from runs that aren't among those timed here. Atoms count as bonded within 1.22 times the sum of their covalent radii plus 0.1 Å, and hollows of different stacking aren't told apart.", "search": "The learned potential PET-MAD began 18 scans and 40 guesses with the bonds half made, and refined the lowest, which it also tried at 24 other places. Another learned potential climbed from 32 copies of the lowest tops. DFT tried 3 of the lowest paths, and a lower one may exist. Moves between sites and conformers are taken to be faster than the step. One calculator jumped between all these structures, which is the likely cause of any warning on its trajectory's energy.", "known_errors": ["Against 15 barriers of small molecules on Ru, Rh, Ir and NiAl, derived from measurements (three are those of functionals that match molecular beams, one of them RPBE), the mean absolute error was 0.41 eV (46% of the mean size) in rev-vdW-DF2, 0.50 (55%) in r²SCAN+rVV10, 0.35 (39%) in optB88-vdW and 0.16 (18%) in RPBE. On average rev-vdW-DF2 put the 7 from the gas 0.56 eV (77%) too low, the 5 splittings on the surface 0.29 eV (31%) too low and the 3 recombinations 0.28 eV (22%) too high. In rev-vdW-DF2, 29 differences between them of over 0.2 eV (0.87 on average) were 58% off, and 86% had the right sign. So rev-vdW-DF2 missed our pass mark (0.2 eV and 25%, with differences under 50% off and 85% right in sign). RPBE met it. Trends between faces are barely tested. No measured case had a halogen, a precursor or a large ligand, or was on Mo or a silicide.", "A random 162 steps were searched again on PET-MAD alone, about three times as hard and from another seed. In rev-vdW-DF2 its top was over 0.1 eV lower (about 14% of a typical barrier) in 24, and that much higher in 11. Only 10 of the lower ones were converged saddles that lead to the products, and those were at most 0.5 eV lower.", "As a test of the program alone, VASP made r²SCAN+rVV10 single points on the same structures for 1099 steps of smaller fragments without spin. Its barriers differed from our DFT code's by a mean 0.004 eV (0.6% of their mean size), and by at most 0.03."], "outcome": "The top is a saddle that was converged on DFT's forces, with a negative curvature along its mode. DFT relaxations from its two sides gave the structures before and after it. Those could stop at 0.05 eV/Å, so either may be a shelf and no true minimum.", "top_above_the_reactants_eV": {"rev-vdW-DF2": 0.01, "r²SCAN+rVV10": 0.02, "optB88-vdW": 0.01, "RPBE": 0.01, "range": "0.01 eV, of values near zero (0.01 eV without RPBE)"}, "reaction_energy_eV": {"rev-vdW-DF2": -2.33, "r²SCAN+rVV10": -2.54, "optB88-vdW": -2.37, "RPBE": -2.23, "range": "0.31 eV, 13% of their mean size (0.21 eV without RPBE)", "signs": "agree"}, "rates": {"about": "By transition-state theory, at kT/h over the highest in free energy of the top and the two sides, with no tunnelling, diffusion or count of equivalent paths. Where two fragments meet, a constant is per site, and is to be multiplied by both coverages. The adsorbate's atoms vibrate harmonically on a rigid slab, with imaginary modes and those under 50 cm⁻¹ raised to that, which understates the entropy of what is loosely bound.", "°C": [200, 300, 400], "forward": {"rev-vdW-DF2_zero_point_change_to_the_top_eV": -0.04, "rev-vdW-DF2_prefactor_over_the_top_at_300_°C_per_s": "6.7e+12", "log10_rate_constant_per_s": {"rev-vdW-DF2": [13.0, 13.0, 13.0], "r²SCAN+rVV10": [12.9, 13.0, 13.0], "optB88-vdW": [13.0, 13.1, 13.1], "RPBE": [13.0, 13.1, 13.1], "range": [0.1, 0.1, 0.1], "range_without_RPBE": [0.1, 0.1, 0.1]}}, "backward": {"rev-vdW-DF2_zero_point_change_to_the_top_eV": 0.0, "rev-vdW-DF2_prefactor_over_the_top_at_300_°C_per_s": "1.1e+13", "log10_rate_constant_per_s": {"rev-vdW-DF2": [-12.0, -7.6, -4.5], "r²SCAN+rVV10": [-14.4, -9.6, -6.2], "optB88-vdW": [-12.5, -8.0, -4.8], "RPBE": [-11.0, -6.7, -3.8], "range": [3.4, 2.9, 2.4], "range_without_RPBE": [2.4, 2.0, 1.7]}}}, "in_rev-vdW-DF2": {"apart": {"CHOH*": "C to 3 Ta; O to 1 Ta", "CH*": "C to 3 Ta", "OH*": "O to 2 Ta"}, "along_the_path": {"before": {"eV_against_the_top_on_the_structures_mesh": -0.02, "parting_C1–O3_Å": 1.54, "bonded": "C to 3 Ta; O to 1 Ta"}, "top": {"eV_against_the_top_on_the_structures_mesh": 0.0, "parting_C1–O3_Å": 1.69, "bonded": "C to 3 Ta; O to 1 Ta"}, "after": {"eV_against_the_top_on_the_structures_mesh": -1.44, "parting_C1–O3_Å": 2.78, "bonded": "C to 3 Ta; O to 1 Ta"}}, "at_the_top": {"bonds_to_the_slab_Å": {"C1–Ta(s)": [2.25, 2.29, 2.62], "O3–Ta(s)": [2.11]}, "own_bonds_Å": {"C1–H2": 1.1, "C1–O3": 1.69, "O3–H4": 0.98}, "bader_charge_e": -1.0, "bader_charges_e": {"C1": -0.65, "H2": 0.07, "O3": -0.99, "H4": 0.58}, "work_function_eV": {"clean": 4.28, "with_it": 4.27}, "d_band_centre_of_the_bonded_atoms_when_clean_eV": 0.94, "largest_move_of_a_slab_atom_Å": 0.17, "wavenumbers_cm-1": "321i 147 190 378 461 508 678 749 959 1091 3028 3563", "structure_Å": "C1 0.00 0.00 0.67; H2 0.45 -0.57 1.49; O3 -0.29 1.45 1.48; H4 -1.27 1.49 1.53; Ta(s) 1.68 -0.67 -1.22; Ta(s) -1.64 -0.68 -0.77; Ta(s) 0.38 1.90 -0.47"}}, "run_times": ["a search for a fragment's poses with the learned potential PET-MAD (100 atoms): 254 s on 16 vCPUs (Intel Xeon).", "a search for a step's saddles with the learned potential PET-MAD (100 atoms): 543 s on 16 vCPUs (AMD EPYC).", "rev-vdW-DF2 search for a saddle and its ends in our DFT code, with the learned potential PET-MAD choosing the steps (100 atoms): 1,136 s on 16 vCPUs (AMD EPYC).", "rev-vdW-DF2 relaxation of a slab in our DFT code (96 atoms): 72 s on 16 vCPUs (AMD EPYC).", "rev-vdW-DF2 single point on a slab in our DFT code, with a search for lower electronic states, 3 runs (96 to 100 atoms): 51 to 1,028 s each on 16 vCPUs (Intel Xeon).", "r²SCAN+rVV10 single point on a slab in our DFT code, with a search for lower electronic states, 2 runs (96 to 100 atoms): 404 to 514 s each on 16 vCPUs (AMD EPYC, Intel Xeon).", "optB88-vdW single point on a slab in our DFT code, with a search for lower electronic states, 2 runs (96 to 100 atoms): 78 to 145 s each on 16 vCPUs (AMD EPYC).", "RPBE single point on a slab in our DFT code, with a search for lower electronic states, 2 runs (96 to 100 atoms): 71 to 153 s each on 16 vCPUs (AMD EPYC, Intel Xeon).", "searches for saddles and their ends with a learned potential, and not DFT (100 atoms): 25 s on one shared H100.", "rev-vdW-DF2 force constants of an adsorbate by finite differences in our DFT code (100 atoms): 718 s on 16 vCPUs (Intel Xeon)."]}